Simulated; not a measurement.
{"formula": "BaPdF6", "space_group": "R-3m", "property": "infrared spectrum", "method": {"name": "r²SCAN, from the harmonic vibrations at Γ and the Born charges", "program": "dft", "known_error": "In our tests of r²SCAN on 200 measured infrared and Raman lines of 41 crystals, half of the frequencies were within 1.6% and nine in ten within 7%, soft ones worst, but no intensity was compared with a measurement."}, "notes": ["By symmetry, the optical modes are 2A1g + 3Eg, seen in Raman spectra alone; 3A2u + 4Eu, seen in infrared spectra alone; and A1u + A2g, seen in neither.", "Only a few kinds of bond are examined in naming a mode's motion, so it may also stretch others.", "The lines are at their harmonic, transverse frequencies, and a negative one is imaginary. Stability away from Γ wasn't calculated. Intensities are areas, averaged over directions and for a mole of the formula as it's written. A relative one has the largest as 100, and is null where symmetry forbids the line. Brackets give the direction of the field that is absorbed. Only the main shares of the kinetic energy are given.", "The remaining notes are on the crystal's structure and ground state.", "In our tests on compounds of Rh, Ir, Pd, Pt or Au with oxygen or a halogen, the gap in r²SCAN was typically 30 to 50% narrower than HSE06's, which may itself be too wide."], "caution": "Some of these results are doubtful; see the notes after them.", "values": {"infrared_active_lines": 7, "strongest_line_cm-1": null, "as_calculated_for_the_unstable_structure": {"strongest_line_cm-1": 576, "its_intensity_km_per_mol": 852, "total_intensity_km_per_mol": 1690, "highest_polar_longitudinal_frequency_cm-1": 636, "lines": [{"frequency_cm-1": -50, "symmetry": "A2g", "relative_intensity": null, "raman_active": false, "kinetic_energy": "F 100%", "motion": "turns PdF₆ groups"}, {"frequency_cm-1": 94, "symmetry": "Eu (⊥ c)", "relative_intensity": 21, "raman_active": false, "kinetic_energy": "Ba 61%, F 20%, Pd 19%"}, {"frequency_cm-1": 124, "symmetry": "A2u (∥ c)", "relative_intensity": 15, "raman_active": false, "kinetic_energy": "Ba 61%, F 21%, Pd 18%"}, {"frequency_cm-1": 139, "symmetry": "Eg", "relative_intensity": null, "raman_active": true, "kinetic_energy": "F 100%", "motion": "turns PdF₆ groups"}, {"frequency_cm-1": 242, "symmetry": "Eg", "relative_intensity": null, "raman_active": true, "kinetic_energy": "F 100%", "motion": "bends PdF₆ groups"}, {"frequency_cm-1": 246, "symmetry": "A1g", "relative_intensity": null, "raman_active": true, "kinetic_energy": "F 100%", "motion": "bends PdF₆ groups"}, {"frequency_cm-1": 250, "symmetry": "A1u", "relative_intensity": null, "raman_active": false, "kinetic_energy": "F 100%", "motion": "bends PdF₆ groups"}, {"frequency_cm-1": 251, "symmetry": "Eu (⊥ c)", "relative_intensity": 2, "raman_active": false, "kinetic_energy": "F 94%", "motion": "bends PdF₆ groups"}, {"frequency_cm-1": 270, "symmetry": "Eu (⊥ c)", "relative_intensity": 0, "raman_active": false, "kinetic_energy": "F 85%, Pd 15%", "motion": "bends PdF₆ groups"}, {"frequency_cm-1": 310, "symmetry": "A2u (∥ c)", "relative_intensity": 2, "raman_active": false, "kinetic_energy": "F 82%, Pd 18%", "motion": "bends PdF₆ groups"}, {"frequency_cm-1": 553, "symmetry": "Eg", "relative_intensity": null, "raman_active": true, "kinetic_energy": "F 100%", "motion": "stretches Pd–F antisymmetrically"}, {"frequency_cm-1": 573, "symmetry": "A2u (∥ c)", "relative_intensity": 58, "raman_active": false, "kinetic_energy": "F 65%, Pd 35%", "motion": "stretches Pd–F antisymmetrically"}, {"frequency_cm-1": 576, "symmetry": "Eu (⊥ c)", "relative_intensity": 100, "raman_active": false, "kinetic_energy": "F 69%, Pd 31%", "motion": "stretches Pd–F antisymmetrically"}, {"frequency_cm-1": 578, "symmetry": "A1g", "relative_intensity": null, "raman_active": true, "kinetic_energy": "F 100%", "motion": "stretches Pd–F symmetrically"}]}}, "structure": {"cell": {"a": 7.476, "c": 7.179}, "sites": [["Ba", "3a", 0, 0, 0], ["Pd", "3b", 0, 0, 0.5], ["F", "18h", 0.1167, 0.8833, 0.664]], "relaxed_in": "r²SCAN", "starting_structure": "a calculated one from the Open Quantum Materials Database"}, "ground_state": {"method": "r²SCAN", "program": "dft", "energy_above_hull_meV_per_atom": 0, "magnetic_order": "none"}, "notes_on_the_results": {"notes": ["No line or strength counts as a value, since the structure is unstable.", "The Born charges, as means over directions and each element's atoms, are 2.93 for Ba, 2.96 for Pd and −0.98 for F. A line's dipole needn't follow from the mean Born charges, since their principal values run from −1.87 to −0.41 for F.", "An imaginary frequency means that in r²SCAN the crystal would distort along that vibration. Moving the atoms along the vibration at 50i cm⁻¹ would lower the space group to R-3."]}, "run_times": {"this_property": ["r²SCAN DFPT Γ-point phonons, permittivity and Born charges with their ground state (8 atoms, 175 k-points, further k-points of its own for the field's response): 20 s on 16 vCPUs (AMD EPYC)."]}}